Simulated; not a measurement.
{"material": "amorphous MgSiO₃ on monolayer WSe₂", "family": "amorphous insulators on monolayer channels", "design": {"channel": "WSe2", "host": "Mg", "guest": "Si", "share": 0.5, "nitrogen": 0}, "what": "one periodic stack of amorphous MgSiO₃ and monolayer WSe₂, with two interfaces", "formula": "Mg29W12H8O91Se24Si29", "method": "A stack is periodic, with one perfect trigonal prismatic sheet of 12 formula units between the two faces of a film of the insulator. The film was melted and quenched alone by the learned potential PET-MAD, with every mass set to 25 u, and four hydrogens on each face, which extra anions balance (two H₂O in an oxide). Restraints kept it within 21 Å, the anions apart, and each hydrogen on an anion near its face. That potential, with D3's dispersion, laid the sheet on the film and set the stack's height. Then r²SCAN+rVV10 relaxed its atoms for up to about eight steps at Γ, and r²SCAN at one other k-point lined up the sheet and the film's middle by the potentials at their atoms. The insulator's edges are medians over 6 cells of the glass alone, which PET-MAD quenched and r²SCAN relaxed. They are from PBE0 with 1/ε∞ of exact exchange, in one snapshot of PET-MAD's zero-point and 300 K vibrations. The sheet is cut from the 2H crystal, as r²SCAN+rVV10 relaxes that. Its edges are the free sheet's in HSE06, each moved as spin–orbit coupling moves r²SCAN's. The code is our DFT code, but for the crystal, the spin–orbit shifts and the glass's ε∞, which are VASP's.", "check_against_measurements": {"summary": "This method failed its check, against 20 barriers for holes by photoemission on MoS₂ and WS₂ of one or more layers. A change of insulator was 1.31 eV off (root mean square), where 0.5 was allowed and predicting no change gives 1.28. The values were 1.0 eV off, and the worst, one each of TiO₂ and ZnO, 2.5 eV. Three changes of channel on silica were 0.95 eV off, against 0.57. Six conduction edges by internal photoemission were from 0.4 eV too low to 1.4 eV too high. These figures are from before hydrogen was tethered to the anions in the melt. The channel's gap, which the barrier for electrons subtracts, is unchecked, as are the density, the permittivity and the bonds.", "properties": {}}, "caveats": ["The barriers rest on the dipoles of the film's faces, which the potential and the assumed amount of hydrogen set, and the standard errors leave that out. The potential feels no long-range field, and nothing keeps a film unpolarised. So a stack's barriers are for the film's middle, between faces whose own can differ by 2 eV. An insulator that is grown on a sheet may meet it quite differently, and its screening of the sheet's gap isn't included.", "A stack has a gap if r²SCAN gives it over 0.3 eV at its one k-point. The others are averaged in, and the mean is unsound if they are the majority.", "By our own rule, a cell is partly crystallised if its cations' strongest Bragg peak is over half a perfect crystal's. Glassy ones have 0.15 to 0.4 of it, and some lie between.", "The hybrid's gaps of these glasses can miss those of real films by about 2 eV either way. Silica's is 9.9 eV against a measured 8.9 (Afanas'ev and Stesmans, 2000).", "The quick quench leaves defects in some films, such as molecules of water, or silicon with under four anions."], "against_photoemission": "This very pair wasn't compared. In the check's SiO₂ on multilayer WSe₂, the insulator's conduction edge over the channel's valence edge is 0.41 eV below one group's measured value. This design may miss by another amount.", "this_stack": {"electron_barrier_ev": 2.772, "hole_barrier_ev": 3.326, "r2scan_gap_at_one_k_point_ev": 2.292}, "mean_of_all_stacks": {"electron_barrier_ev": 2.316, "hole_barrier_ev": 3.781, "percent_with_a_gap": 100.0}, "partly_crystallised": false, "strongest_bragg_peak_of_the_cations": 0.259, "closest_pair_across_without_hydrogen": {"atoms": "Se–O", "angstrom": 3.1}, "hydrogens_on_no_anion": 0, "oxygens_with_two_or_more_hydrogens": 0, "silicons_with_under_four_anions": 0, "quench_ps": 14.4, "structure_from_learned_potential": {"lattice_angstrom": [[11.424, 0.0, 0.0], [-5.712, 9.894, 0.0], [0.0, 0.0, 26.531]], "sites_fractional": [["W", 0.1498, 0.6478, 0.0537], ["Se", 0.8168, 0.3139, 0.9908], ["Se", 0.8159, 0.3136, 0.1155], ["W", 0.3152, 0.9797, 0.0531], ["Se", 0.983, 0.6471, 0.991], ["Se", 0.9824, 0.6469, 0.1163], ["W", 0.1479, 0.1462, 0.0542], ["Se", 0.8149, 0.8137, 0.992], ["Se", 0.8161, 0.814, 0.1166], ["W", 0.3163, 0.4804, 0.0543], ["Se", 0.9827, 0.1467, 0.9911], ["Se", 0.9823, 0.1469, 0.117], ["W", 0.4828, 0.814, 0.0536], ["Se", 0.1497, 0.4799, 0.9919], ["Se", 0.1493, 0.4807, 0.1161], ["W", 0.4818, 0.3134, 0.0536], ["Se", 0.1483, 0.9802, 0.9912], ["Se", 0.1496, 0.98, 0.1166], ["W", 0.6489, 0.6467, 0.0542], ["Se", 0.3136, 0.3129, 0.9919], ["Se", 0.3159, 0.3133, 0.1167], ["W", 0.8162, 0.9813, 0.054], ["Se", 0.4827, 0.6464, 0.9915], ["Se", 0.4827, 0.6476, 0.1167], ["W", 0.649, 0.1467, 0.0531], ["Se", 0.3163, 0.8132, 0.9906], ["Se", 0.3161, 0.8145, 0.1162], ["W", 0.8161, 0.4806, 0.0535], ["Se", 0.4823, 0.1473, 0.9905], ["Se", 0.4815, 0.146, 0.1153], ["W", 0.9828, 0.8139, 0.054], ["Se", 0.6491, 0.4807, 0.9913], ["Se", 0.6491, 0.4795, 0.1162], ["W", 0.9827, 0.3127, 0.0539], ["Se", 0.6497, 0.9803, 0.9908], ["Se", 0.6488, 0.9812, 0.1163], ["Mg", 0.9465, 0.4707, 0.4677], ["O", 0.729, 0.4446, 0.2922], ["O", 0.5192, 0.8737, 0.488], ["O", 0.9163, 0.2783, 0.801], ["Si", 0.846, 0.0009, 0.3606], ["O", 0.1914, 0.9305, 0.7486], ["O", 0.693, 0.6693, 0.4557], ["O", 0.9678, 0.803, 0.6907], ["O", 0.9504, 0.8123, 0.8815], ["O", 0.6194, 0.1383, 0.5138], ["Mg", 0.2801, 0.5572, 0.6204], ["Mg", 0.5221, 0.5231, 0.6719], ["Mg", 0.8897, 0.8572, 0.8187], ["O", 0.7793, 0.1415, 0.5897], ["O", 0.8339, 0.286, 0.6728], ["Mg", 0.8468, 0.1858, 0.7379], ["O", 0.063, 0.2861, 0.7181], ["O", 0.1236, 0.4485, 0.241], ["O", 0.014, 0.0401, 0.792], ["Mg", 0.4096, 0.1986, 0.8449], ["O", 0.7362, 0.5214, 0.3862], ["O", 0.1779, 0.3468, 0.6328], ["O", 0.7863, 0.4325, 0.742], ["Mg", 0.6421, 0.1651, 0.4402], ["O", 0.8827, 0.6035, 0.4707], ["Si", 0.1948, 0.4337, 0.2915], ["O", 0.2486, 0.3215, 0.5348], ["Mg", 0.7705, 0.9844, 0.6317], ["O", 0.4735, 0.6082, 0.6196], ["O", 0.3216, 0.4106, 0.2795], ["Si", 0.7088, 0.5486, 0.3278], ["O", 0.5577, 0.6682, 0.7275], ["O", 0.7917, 0.072, 0.3198], ["O", 0.9459, 0.1273, 0.4004], ["O", 0.6331, 0.2766, 0.2136], ["O", 0.1855, 0.0853, 0.8707], ["O", 0.9432, 0.0431, 0.5967], ["O", 0.3674, 0.949, 0.5365], ["Si", 0.1498, 0.1499, 0.8204], ["Mg", 0.8115, 0.8767, 0.4585], ["Mg", 0.6818, 0.0152, 0.5344], ["O", 0.9549, 0.9612, 0.3362], ["O", 0.6072, 0.283, 0.8105], ["Si", 0.8964, 0.1731, 0.454], ["Mg", 0.0308, 0.3855, 0.6608], ["O", 0.5175, 0.6123, 0.526], ["Si", 0.0542, 0.7884, 0.7381], ["O", 0.1422, 0.2844, 0.8415], ["O", 0.1031, 0.6796, 0.726], ["O", 0.2898, 0.2039, 0.7908], ["Si", 0.4166, 0.3688, 0.3121], ["Si", 0.205, 0.7436, 0.4371], ["O", 0.4616, 0.6414, 0.4269], ["Si", 0.7216, 0.4394, 0.7925], ["Mg", 0.7659, 0.4286, 0.6718], ["O", 0.8326, 0.4903, 0.8415], ["O", 0.7857, 0.0301, 0.4759], ["O", 0.0881, 0.2866, 0.3198], ["O", 0.4542, 0.1418, 0.4545], ["O", 0.9599, 0.7483, 0.787], ["O", 0.7167, 0.5812, 0.6693], ["Si", 0.4767, 0.2292, 0.6125], ["O", 0.4691, 0.3643, 0.6195], ["O", 0.5294, 0.9179, 0.2982], ["O", 0.4796, 0.4243, 0.4683], ["O", 0.1807, 0.7215, 0.8455], ["Mg", 0.3472, 0.553, 0.7501], ["O", 0.553, 0.5122, 0.3245], ["Mg", 0.9909, 0.0234, 0.7153], ["Mg", 0.5286, 0.845, 0.413], ["O", 0.7066, 0.7996, 0.8008], ["O", 0.9277, 0.8812, 0.5134], ["Mg", 0.1369, 0.1867, 0.5895], ["Si", 0.7134, 0.178, 0.6348], ["Mg", 0.2965, 0.8752, 0.7978], ["O", 0.0497, 0.4558, 0.8726], ["O", 0.1042, 0.5382, 0.6155], ["O", 0.255, 0.7006, 0.4888], ["Si", 0.0162, 0.5839, 0.5821], ["O", 0.635, 0.2679, 0.6255], ["Si", 0.5253, 0.7115, 0.5735], ["O", 0.1899, 0.509, 0.8011], ["Mg", 0.6487, 0.8948, 0.7464], ["O", 0.6654, 0.5447, 0.7929], ["Mg", 0.3822, 0.2511, 0.4305], ["Mg", 0.1501, 0.233, 0.3839], ["Si", 0.6163, 0.2942, 0.2732], ["Si", 0.6014, 0.6441, 0.784], ["O", 0.0714, 0.7915, 0.3307], ["O", 0.4781, 0.1318, 0.7327], ["O", 0.3377, 0.2871, 0.3616], ["Mg", 0.2324, 0.9126, 0.5986], ["O", 0.2229, 0.5548, 0.3289], ["O", 0.6563, 0.0726, 0.7712], ["Si", 0.1958, 0.2987, 0.6897], ["O", 0.162, 0.8502, 0.4498], ["Si", 0.9661, 0.9273, 0.5717], ["Si", 0.1761, 0.2881, 0.4802], ["O", 0.2625, 0.5918, 0.6929], ["O", 0.5985, 0.0375, 0.3858], ["O", 0.1694, 0.1443, 0.6857], ["Si", 0.6391, 0.0553, 0.3277], ["O", 0.0924, 0.5928, 0.4149], ["Si", 0.5276, 0.5829, 0.4648], ["Si", 0.3824, 0.8147, 0.5193], ["Si", 0.0581, 0.3639, 0.8245], ["O", 0.0178, 0.2344, 0.4945], ["Mg", 0.1635, 0.6914, 0.3423], ["O", 0.1298, 0.0001, 0.5783], ["Si", 0.2537, 0.7263, 0.7012], ["Mg", 0.4397, 0.9865, 0.6841], ["Si", 0.8616, 0.6902, 0.648], ["O", 0.6571, 0.856, 0.5774], ["Mg", 0.9888, 0.6787, 0.8497], ["O", 0.4463, 0.2082, 0.5505], ["Mg", 0.3578, 0.4637, 0.8666], ["O", 0.2813, 0.825, 0.6537], ["O", 0.9108, 0.5832, 0.6291], ["Mg", 0.2714, 0.567, 0.4041], ["O", 0.3226, 0.7757, 0.3944], ["O", 0.0921, 0.7414, 0.5642], ["Mg", 0.3039, 0.1234, 0.7255], ["O", 0.8117, 0.7033, 0.3136], ["O", 0.6149, 0.0324, 0.6603], ["O", 0.4569, 0.5707, 0.8112], ["O", 0.3442, 0.4021, 0.7112], ["O", 0.8674, 0.7874, 0.6037], ["Mg", 0.027, 0.7832, 0.5009], ["O", 0.7252, 0.8822, 0.3911], ["O", 0.3137, 0.5989, 0.891], ["Si", 0.9494, 0.8137, 0.3441], ["O", 0.3741, 0.09, 0.6397], ["O", 0.2017, 0.3931, 0.434], ["O", 0.4402, 0.355, 0.8844], ["O", 0.3905, 0.7324, 0.5686], ["O", 0.1946, 0.175, 0.4499], ["Si", 0.4674, 0.1063, 0.5124], ["O", 0.8152, 0.0013, 0.706], ["Mg", 0.4407, 0.4002, 0.5458], ["O", 0.8439, 0.2776, 0.4409], ["O", 0.3755, 0.8229, 0.7415], ["Si", 0.8041, 0.6355, 0.4298], ["O", 0.9042, 0.7847, 0.4048], ["O", 0.9435, 0.4764, 0.5392], ["O", 0.4368, 0.0434, 0.826], ["O", 0.4682, 0.2796, 0.2802], ["Si", 0.1979, 0.5915, 0.8568], ["Si", 0.5549, 0.1285, 0.7836], ["O", 0.64, 0.1877, 0.3052], ["H", 0.1445, 0.4284, 0.208], ["H", 0.9918, 0.2503, 0.3154], ["H", 0.7175, 0.287, 0.2019], ["H", 0.5629, 0.885, 0.2718], ["H", 0.5174, 0.3968, 0.9064], ["H", 0.908, 0.8025, 0.9138], ["H", 0.1167, 0.0028, 0.8867], ["H", 0.8629, 0.4251, 0.8469]]}, "structure_after_r2scan": {"lattice_angstrom": [[11.424, 0.0, 0.0], [-5.712, 9.894, 0.0], [0.0, 0.0, 26.531]], "sites_fractional": [["W", 0.1197, 0.5857, 0.052], ["Se", 0.7866, 0.2519, 0.9891], ["Se", 0.7867, 0.2516, 0.1142], ["W", 0.2866, 0.9187, 0.0528], ["Se", 0.9533, 0.5864, 0.9889], ["Se", 0.9529, 0.5849, 0.1153], ["W", 0.1187, 0.0849, 0.0532], ["Se", 0.7858, 0.752, 0.9899], ["Se", 0.7858, 0.7521, 0.1152], ["W", 0.2869, 0.4182, 0.0527], ["Se", 0.9533, 0.0846, 0.9892], ["Se", 0.9519, 0.085, 0.1158], ["W", 0.4521, 0.7513, 0.052], ["Se", 0.1208, 0.4183, 0.9894], ["Se", 0.1194, 0.4183, 0.1147], ["W", 0.452, 0.2514, 0.0526], ["Se", 0.1204, 0.9194, 0.9903], ["Se", 0.1195, 0.9179, 0.1159], ["W", 0.6188, 0.5849, 0.0523], ["Se", 0.2841, 0.2501, 0.9902], ["Se", 0.2863, 0.2517, 0.1161], ["W", 0.786, 0.9194, 0.0524], ["Se", 0.4527, 0.5843, 0.9894], ["Se", 0.4531, 0.5856, 0.1154], ["W", 0.6186, 0.0848, 0.0519], ["Se", 0.286, 0.7528, 0.9893], ["Se", 0.286, 0.7514, 0.1154], ["W", 0.7867, 0.4192, 0.052], ["Se", 0.4516, 0.0851, 0.9892], ["Se", 0.4533, 0.0855, 0.1156], ["W", 0.9532, 0.7518, 0.0527], ["Se", 0.6191, 0.4179, 0.9897], ["Se", 0.6195, 0.4194, 0.1148], ["W", 0.9533, 0.251, 0.052], ["Se", 0.6189, 0.918, 0.989], ["Se", 0.6185, 0.9184, 0.115], ["Mg", 0.9538, 0.4841, 0.4669], ["O", 0.7379, 0.4517, 0.293], ["O", 0.5259, 0.891, 0.4878], ["O", 0.9333, 0.2874, 0.8022], ["Si", 0.8517, 0.0111, 0.3602], ["O", 0.2038, 0.9541, 0.7473], ["O", 0.7, 0.6806, 0.4547], ["O", 0.9891, 0.7997, 0.6846], ["O", 0.964, 0.8408, 0.8785], ["O", 0.6257, 0.1502, 0.5207], ["Mg", 0.2817, 0.5703, 0.6239], ["Mg", 0.5284, 0.5364, 0.6719], ["Mg", 0.8968, 0.8803, 0.8154], ["O", 0.8113, 0.1761, 0.5929], ["O", 0.8289, 0.3012, 0.6719], ["Mg", 0.8422, 0.2303, 0.7391], ["O", 0.0524, 0.2894, 0.7088], ["O", 0.1411, 0.4659, 0.2404], ["O", 0.0225, 0.0687, 0.7957], ["Mg", 0.4108, 0.2161, 0.8492], ["O", 0.7514, 0.5334, 0.3873], ["O", 0.184, 0.3552, 0.6266], ["O", 0.7902, 0.4304, 0.7464], ["Mg", 0.6508, 0.1657, 0.4447], ["O", 0.8931, 0.62, 0.473], ["Si", 0.2067, 0.4472, 0.2918], ["O", 0.2555, 0.3236, 0.534], ["Mg", 0.7738, 0.9947, 0.6358], ["O", 0.4779, 0.6197, 0.6189], ["O", 0.3338, 0.4242, 0.2808], ["Si", 0.7205, 0.5571, 0.3288], ["O", 0.5613, 0.6721, 0.7276], ["O", 0.7972, 0.0821, 0.3197], ["O", 0.9524, 0.1376, 0.4], ["O", 0.6394, 0.2834, 0.2131], ["O", 0.1907, 0.1041, 0.8746], ["O", 0.9483, 0.0539, 0.5983], ["O", 0.3707, 0.9606, 0.5375], ["Si", 0.1591, 0.1731, 0.8248], ["Mg", 0.816, 0.8893, 0.4583], ["Mg", 0.6968, 0.0324, 0.5372], ["O", 0.9599, 0.9713, 0.3355], ["O", 0.6089, 0.3051, 0.815], ["Si", 0.9048, 0.1854, 0.4533], ["Mg", 0.996, 0.3385, 0.6305], ["O", 0.5269, 0.63, 0.5257], ["Si", 0.07, 0.8094, 0.7364], ["O", 0.1568, 0.3093, 0.8473], ["O", 0.1324, 0.7072, 0.7346], ["O", 0.2963, 0.2259, 0.7935], ["Si", 0.4275, 0.3799, 0.3129], ["Si", 0.2114, 0.7569, 0.4371], ["O", 0.4669, 0.6534, 0.4273], ["Si", 0.7294, 0.4563, 0.7954], ["Mg", 0.7722, 0.4411, 0.675], ["O", 0.8417, 0.5147, 0.8438], ["O", 0.7879, 0.0443, 0.4751], ["O", 0.0987, 0.2988, 0.3192], ["O", 0.4671, 0.1533, 0.4564], ["O", 0.9688, 0.7723, 0.7835], ["O", 0.7254, 0.5914, 0.6721], ["Si", 0.4782, 0.2431, 0.6122], ["O", 0.4703, 0.3778, 0.6198], ["O", 0.5344, 0.9234, 0.3007], ["O", 0.4861, 0.4374, 0.4689], ["O", 0.1879, 0.7425, 0.8459], ["Mg", 0.3558, 0.5626, 0.7513], ["O", 0.5648, 0.5213, 0.3264], ["Mg", 0.9949, 0.0921, 0.7229], ["Mg", 0.5328, 0.8553, 0.4126], ["O", 0.7094, 0.8176, 0.8009], ["O", 0.9265, 0.8906, 0.5142], ["Mg", 0.155, 0.1859, 0.5908], ["Si", 0.7149, 0.195, 0.6324], ["Mg", 0.3035, 0.894, 0.7971], ["O", 0.0559, 0.477, 0.8732], ["O", 0.0999, 0.5357, 0.6174], ["O", 0.2628, 0.7131, 0.4883], ["Si", 0.0195, 0.587, 0.582], ["O", 0.6369, 0.2835, 0.623], ["Si", 0.5305, 0.7259, 0.5739], ["O", 0.1992, 0.527, 0.8025], ["Mg", 0.6476, 0.9228, 0.7521], ["O", 0.6795, 0.5658, 0.7929], ["Mg", 0.3926, 0.2614, 0.4315], ["Mg", 0.1589, 0.2399, 0.383], ["Si", 0.6235, 0.3029, 0.2727], ["Si", 0.6095, 0.6605, 0.7841], ["O", 0.0829, 0.8081, 0.331], ["O", 0.4859, 0.1619, 0.7327], ["O", 0.348, 0.2967, 0.362], ["Mg", 0.2337, 0.9172, 0.6013], ["O", 0.2309, 0.5661, 0.3295], ["O", 0.6608, 0.1036, 0.7729], ["Si", 0.1948, 0.3138, 0.6848], ["O", 0.1697, 0.8639, 0.4509], ["Si", 0.9636, 0.9338, 0.5729], ["Si", 0.1826, 0.2936, 0.4797], ["O", 0.2891, 0.6203, 0.6947], ["O", 0.6062, 0.049, 0.3867], ["O", 0.1689, 0.1584, 0.6843], ["Si", 0.6446, 0.0644, 0.3284], ["O", 0.0989, 0.6063, 0.4146], ["Si", 0.5353, 0.5961, 0.4648], ["Si", 0.3885, 0.829, 0.5193], ["Si", 0.0695, 0.3833, 0.8275], ["O", 0.0243, 0.2397, 0.4942], ["Mg", 0.1744, 0.7059, 0.342], ["O", 0.1273, 0.9976, 0.5775], ["Si", 0.2758, 0.7501, 0.7047], ["Mg", 0.4463, 0.0111, 0.685], ["Si", 0.8677, 0.6955, 0.6466], ["O", 0.6626, 0.8716, 0.579], ["Mg", 0.9982, 0.7048, 0.8467], ["O", 0.447, 0.2203, 0.5505], ["Mg", 0.3662, 0.4861, 0.8698], ["O", 0.2913, 0.8419, 0.6564], ["O", 0.9033, 0.5821, 0.6239], ["Mg", 0.2755, 0.5761, 0.4053], ["O", 0.3292, 0.7894, 0.3944], ["O", 0.099, 0.7452, 0.5652], ["Mg", 0.3062, 0.1473, 0.7263], ["O", 0.8223, 0.7116, 0.3137], ["O", 0.6115, 0.0461, 0.6524], ["O", 0.4667, 0.5855, 0.8131], ["O", 0.3401, 0.4126, 0.7094], ["O", 0.8638, 0.7938, 0.6043], ["Mg", 0.0387, 0.8017, 0.5036], ["O", 0.7313, 0.8929, 0.391], ["O", 0.32, 0.6209, 0.8923], ["Si", 0.9579, 0.8256, 0.3443], ["O", 0.3743, 0.1052, 0.6397], ["O", 0.2077, 0.4005, 0.4341], ["O", 0.4484, 0.3771, 0.8883], ["O", 0.3962, 0.7465, 0.5685], ["O", 0.2018, 0.1819, 0.4486], ["Si", 0.4735, 0.1181, 0.5148], ["O", 0.8084, 0.0218, 0.709], ["Mg", 0.4472, 0.4182, 0.5464], ["O", 0.8519, 0.2899, 0.4413], ["O", 0.4027, 0.8552, 0.7428], ["Si", 0.8147, 0.649, 0.4308], ["O", 0.9126, 0.7973, 0.4049], ["O", 0.9535, 0.4785, 0.5385], ["O", 0.4369, 0.0643, 0.8261], ["O", 0.4769, 0.2918, 0.2794], ["Si", 0.205, 0.6129, 0.8573], ["Si", 0.5556, 0.1545, 0.785], ["O", 0.6435, 0.1939, 0.3044], ["H", 0.1418, 0.4214, 0.2097], ["H", 0.0029, 0.2669, 0.3164], ["H", 0.7186, 0.2809, 0.2022], ["H", 0.5653, 0.8939, 0.2724], ["H", 0.5444, 0.4357, 0.8931], ["H", 0.9225, 0.8307, 0.911], ["H", 0.1215, 0.0117, 0.8839], ["H", 0.8756, 0.4545, 0.8533]]}, "definitions": "The barrier for holes is the channel's valence edge less the insulator's, and that for electrons is the insulator's conduction edge less the channel's. By our own rule, the glass's valence edge passes over one filled level for every 20 anions, which in oxides usually puts it 0.2 to 0.7 eV under the highest, and with nitrogen can put it further. Its conduction edge passes over up to as many empty levels that are spread over fewer than ten atoms.", "run_times": ["r²SCAN and HSE06 on the channel in our DFT code, 2 runs (3 to 12 atoms): 24 to 45 s each on 16 vCPUs (AMD EPYC, Intel Xeon).", "melt, quench and vibrations of the glass with PET-MAD, 6 runs (120 atoms): 3,242 to 4,259 s each on 4 vCPUs (AMD EPYC).", "r²SCAN relaxation of the glass in our DFT code, 6 runs (120 atoms): 161 to 710 s each on 16 vCPUs (Intel Xeon).", "levels of the glass in our DFT code, once with HSE06 and twice with dielectric-dependent PBE0, 6 runs (120 atoms): 285 to 844 s each on 16 vCPUs (AMD EPYC, Intel Xeon).", "melt and quench of the film with PET-MAD, 16 runs (157 atoms): 1,236 to 3,500 s each on 4 vCPUs (AMD EPYC, Intel Xeon).", "relaxation of the sheet on the film with PET-MAD and D3, 16 runs (193 atoms): 312 to 792 s each on 4 vCPUs (AMD EPYC, Intel Xeon).", "r²SCAN+rVV10 relaxation of the stack in our DFT code, 16 runs (193 atoms): 72 to 167 s each on 16 vCPUs (AMD EPYC, Intel Xeon)."]}